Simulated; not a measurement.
{"formula": "Zr3Ni20B6", "space_group": "Fm-3m", "property": "Bader charges", "method": {"name": "r²SCAN, with Bader's analysis of the density", "program": "our DFT code", "known_error": "In our tests on over 100 crystals, our DFT code's and VASP's mean charges of an element differed by 0.01 e in the median, and by about 0.3 e at most, in perchlorates, where our DFT code's match a calculation with all the electrons."}, "notes": ["Sites are numbered by element in the order of the structure's list, and are given only where an element's atoms differ by 0.05 e or more.", "A Bader charge is not an oxidation state: in a salt it's usually smaller, and in an alloy it also counts how the atoms share the space.", "Our own script averages the atoms' charges, and gives any maximum of the density on a bond between two like atoms of a non-metal or metalloid to those atoms.", "Electrons between the atoms, as in an electride, count as an atom's unless the density has a maximum there."], "structure": {"cell": {"a": 10.599}, "sites": [["Zr", "4a", 0, 0, 0], ["Zr", "8c", 0.25, 0.25, 0.25], ["Ni", "32f", 0.3863, 0.3863, 0.3863], ["Ni", "48h", 0, 0.1725, 0.1725], ["B", "24e", 0.2669, 0, 0]], "relaxed_in": "r²SCAN", "starting_structure": "a calculated one from the Materials Project"}, "values": {"mean_charges_e": {"Zr": 1.68, "Ni": -0.15, "B": -0.35}, "charges_of_unlike_sites_e": {"Ni1": -0.07, "Ni2": -0.2}, "mean_basin_volumes_Å3": {"Zr": 11.8, "Ni": 10.9, "B": 7.5}}, "ground_state": {"method": "r²SCAN", "program": "our DFT code", "energy_above_hull_meV_per_atom": 0, "magnetic_order": "none"}, "run_times": {"this_property": ["Our DFT code, r²SCAN single point with Bader charges (29 atoms, 7×7×7 k-mesh): 29 s on 16 vCPUs (AMD EPYC)."]}}